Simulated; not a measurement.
{"formula": "Sr2ZnAsP", "space_group": "Cmc2_1", "property": "surface energy and band edges", "of": {"face": "(0 1 0)", "termination": "Sr, with P at 0.74 Å beneath it as cut"}, "method": {"name": "r²SCAN+rVV10 on a slab, with HSE06 for the band edges that are marked so", "program": "dft", "known_error": "In our tests on ten faces, ionisation energies were on average 0.4 eV off in HSE06 and 0.8 in r²SCAN, and up to 1.1 and 1.7 too low (MgO), and seven faces' affinities 0.3 and 0.4 eV off on average, and up to 0.9 and 1.2; the surface energy is untested."}, "notes": ["The band edges are the crystal's own, and leave out the face's states in the gap.", "The cut breaks 12.5 Sr–P (3.06 Å) bonds per nm², for the two new faces together.", "The slab is bare and stoichiometric. A learned potential (PET-OMat) chose its cut and starting positions, from which r²SCAN+rVV10 relaxed it, with its middle held. A reconstruction may have been missed."], "caution": "The crystal's structure or ground state is in some doubt; see the notes after the results.", "structure": {"cell": {"a": 4.242, "b": 16.143, "c": 7.559}, "sites": [["Sr", "4a", 0, 0.0352, 0], ["Sr", "4a", 0, 0.2102, 0.3392], ["Zn", "4a", 0, 0.4053, 0.1476], ["As", "4a", 0, 0.4357, 0.7963], ["P", "4a", 0, 0.1642, 0.723]], "relaxed_in": "r²SCAN+rVV10", "starting_structure": "a calculated one from the Open Quantum Materials Database", "slab": {"atoms": 30, "thickness_A": 24.2, "surface_cell": {"a": 4.24, "b": 7.56, "gamma": 90.0}}}, "values": {"surface_energy_J_per_m2": 0.98, "ionisation_energy_eV": 2.58, "electron_affinity_eV": 1.67, "ionisation_energy_hse06_eV": 2.73, "electron_affinity_hse06_eV": 1.48, "gap_at_face_eV": 0.71, "empty_surface_states_below_conduction_bottom_eV": 0.2, "tensile_surface_stress_averaged_over_directions_N_per_m": 0.0, "outer_atoms_move_out_from_slab_middle_A": {"Sr": -0.2}}, "ground_state": {"method": "r²SCAN+rVV10", "program": "dft", "energy_above_hull_meV_per_atom": 0, "magnetic_order": "none"}, "notes_on_the_results": {"notes": ["The remaining notes are on the crystal's structure and ground state.", "At its size, the gap in r²SCAN+rVV10 is typically 20 to 40% too narrow, by our tests, and can be under half the real one."]}, "run_times": {"this_property": ["The learned potential PET-OMat, first guess at the structure, which DFT may not use (10 atoms): 11 s on 4 vCPUs (AMD EPYC).", "The learned potential PET-OMat, screening and relaxations of candidate slabs, 3 runs (at most 128 atoms): from 34 s (1 face) to 7.5 min (14 faces) on 16 vCPUs (AMD EPYC), summing to 8.8 min.", "r²SCAN+rVV10 relaxation in a fixed cell, 6 runs (cell with vacuum): from 24 s (20 atoms, 18 k-points, 5 steps) to 1.7 min (80 atoms, 6 k-points, 6 steps) on 16 vCPUs (AMD EPYC), summing to 5.3 min.", "r²SCAN+rVV10 single point, 9 runs: from 12 s (10 atoms, 128 k-points) to 72 s (80 atoms, 8 k-points, cell with vacuum) on 16 vCPUs (AMD EPYC), summing to 4.9 min.", "r²SCAN+rVV10 single point, 3 runs: from 22 s (20 atoms, 12 k-points, cell with vacuum) to 32 s (10 atoms, 140 k-points) on 4 vCPUs (AMD EPYC), summing to 83 s.", "r²SCAN+rVV10 single point with band energies, 3 runs (cell with vacuum): from 58 s (30 atoms, 28 k-points, bands at 26 k-points) to 3.1 min (80 atoms, 8 k-points, bands at 14 k-points) on 16 vCPUs (AMD EPYC), summing to 6.5 min.", "r²SCAN+rVV10 single point with band energies (10 atoms, 80 k-points, bands at 1 k-point): 13 s on 4 vCPUs (AMD EPYC).", "HSE06 single point (10 atoms, 80 k-points): 27 s on 16 vCPUs (AMD EPYC).", "HSE06 single point, 3 runs (cell with vacuum): from 46 s (20 atoms, 12 k-points) to 2.4 min (40 atoms, 6 k-points) on 16 vCPUs (AMD EPYC), summing to 5.0 min.", "Together these used 8.3 vCPU-hours.", "These runs were for 3 cuts of its faces together."]}}